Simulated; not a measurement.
{"formula": "LaNi5", "space_group": "P6/mmm", "property": "surface energy and work function", "of": {"face": "(0 0 0 1)", "terminations": ["LaNi2, with 3 Ni at 1.97 Å beneath it as cut", "3 Ni, with LaNi2 at 1.97 Å beneath it as cut"]}, "method": {"name": "r²SCAN on a slab", "program": "dft", "known_error": "In our r²SCAN tests on four faces of Fe and Ni, work functions were 0.25 to 1.0 eV too low, and Fe's mean surface energy matched measurement; other magnets' are untested."}, "notes": ["The slab was started in the crystal's magnetic order, and no other was tried at the face.", "The surface stress is rough: in our test on one face of a metal, it went from 0.8 to 1.9 N/m with the mesh and the thickness.", "The moments are sizes, for each element's outermost atoms, however deep those lie. Each is within a sphere whose radius is about 0.4 of its atom's shortest bond, so a change in that bond at the face changes the value by that alone.", "The cut breaks 28.2 La–Ni (3.17 Å), 28.2 Ni–Ni (2.43 Å) and 4.7 La–La (3.94 Å) bonds per nm², for the two new faces together.", "The slab's two sides differ, so its energy and stress are their means, and any pair of numbers is in the order of the terminations.", "The slab is bare and stoichiometric. A learned potential (PET-OMat) chose its cut and starting positions, from which r²SCAN relaxed it, with its middle held. A reconstruction may have been missed, and no other thickness was tried.", "The remaining notes are on the crystal's structure and ground state.", "r²SCAN can give a metal moments that are too large, or that the real one lacks, and can choose the wrong order."], "structure": {"cell": {"a": 4.96, "c": 3.938}, "sites": [["La", "1a", 0, 0, 0], ["Ni", "2c", "1/3", "2/3", 0], ["Ni", "3g", 0.5, 0, 0.5]], "relaxed_in": "r²SCAN", "starting_structure": "a measured one from the Crystallography Open Database", "slab": {"atoms": 18, "thickness_A": 11.8, "surface_cell": {"a": 4.96, "b": 4.96, "gamma": 120.0}}}, "values": {"mean_surface_energy_J_per_m2": 1.99, "work_function_eV": [3.46, 4.66], "mean_tensile_surface_stress_averaged_over_directions_N_per_m": 1.7, "outer_atoms_move_out_from_slab_middle_A": [{"La": 0.15, "Ni": -0.08}, {"Ni": -0.07}], "moment_within_spheres_of_topmost_atoms_μB": [{"Ni": 0.24}, {"Ni": 0.65}], "their_moment_within_spheres_in_the_crystal_μB": [{"Ni": 0.39}, {"Ni": 0.49}]}, "measured": ["Measured on Ni5La (phase not stated): work function 3.47 eV (1200 to 1450 K, thermionic, at maximum emission current, thermionic emission)."], "ground_state": {"method": "r²SCAN", "program": "dft", "energy_above_hull_meV_per_atom": 0, "magnetic_order": "ferromagnetic"}, "run_times": {"this_property": ["The learned potential PET-OMat, first guess at the structure, which DFT may not use (6 atoms): 8 s on 4 vCPUs (AMD EPYC).", "The learned potential PET-OMat, screening and relaxations of candidate slabs, 3 runs (at most 96 atoms): from 46 s (1 face) to 3.2 min (12 faces) on 16 vCPUs (AMD EPYC), summing to 4.8 min.", "r²SCAN relaxation in a fixed cell, 2 runs (spin-polarised, cell with vacuum, 5 steps): 6 s (18 atoms, 80 k-points) and 14 s (48 atoms, 24 k-points) on one H100 GPU.", "r²SCAN relaxation in a fixed cell (18 atoms, 64 k-points, spin-polarised, cell with vacuum, 4 steps): 38 s on 4 vCPUs (AMD EPYC 9R45).", "r²SCAN relaxation in a fixed cell, 2 runs (spin-polarised, cell with vacuum): 3.4 min (24 atoms, 64 k-points, 5 steps) and 4.5 min (48 atoms, 24 k-points, 4 steps) on 16 vCPUs (AMD EPYC).", "r²SCAN single point, 4 runs (spin-polarised): from 43 s (6 atoms, 2,057 k-points) to 2.9 min (18 atoms, 154 k-points, cell with vacuum) on 4 vCPUs, summing to 6.2 min.", "r²SCAN single point, 4 runs (spin-polarised): from 41 s (6 atoms, 2,783 k-points) to 4.9 min (48 atoms, 54 k-points, cell with vacuum) on 16 vCPUs, summing to 11 min.", "r²SCAN single point (48 atoms, 54 k-points, spin-polarised, cell with vacuum): 11 min on 32 vCPUs (Intel Xeon).", "Together these used 12 vCPU-hours and 20 s of an H100.", "These runs were for 5 cuts of its faces together."]}}